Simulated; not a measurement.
{"formula": "C3H12F3N", "space_group": "Pnma", "property": "effective masses", "method": {"name": "r²SCAN+rVV10 without spin–orbit coupling or phonons, as the bare bands' conductivity masses, averaged over each edge's carriers at 300 K", "program": "The DFT code and BoltzTraP2 26.3.1"}, "notes": ["A carrier's mass is the harmonic mean over directions.", "The distance to the next band is the least at one k-point, among the states within 0.1 eV of the edge.", "Coordinates of k are in the reciprocal axes of the conventional cell.", "The remaining notes are on the crystal's structure and ground state.", "In a crystal of molecules, the gap in r²SCAN+rVV10 was typically 35 to 45% narrower than by G₀W₀ in our tests."], "caution": "Some of these results are doubtful; see the notes after them.", "structure": {"cell": {"a": 10.406, "b": 9.217, "c": 6.206}, "sites": [["C", "4c", 0.0778, 0.25, 0.0377], ["C", "8d", 0.0673, 0.6176, 0.7197], ["H", "4c", 0.0047, 0.25, 0.912], ["H", "4c", 0.0827, 0.25, 0.3703], ["H", "8d", -0.0062, 0.023, 0.2596], ["H", "8d", 0.1088, 0.6193, 0.5588], ["H", "8d", 0.1433, 0.6183, 0.8399], ["H", "8d", 0.1369, 0.1529, 0.0261], ["H", "8d", 0.2487, 0.6382, 0.163], ["N", "4c", 0.0124, 0.25, 0.2507], ["F", "4c", 0.1812, 0.25, 0.5745], ["F", "8d", 0.1928, 0.5641, 0.2309]], "relaxed_in": "r²SCAN+rVV10", "starting_structure": "a calculated one from the Materials Project"}, "values": {"electron_mass_mₑ": 1.1, "electron_masses_by_direction_mₑ": {"along b": 0.92, "along c": 0.97, "along a": 1.6}, "electron_density_of_states_mass_mₑ": 1.1, "effective_density_of_conduction_states_at_300_K_per_cm3": 2.9e+19, "conduction_bottom_at": "Γ", "distance_to_the_next_conduction_band_eV": 0.33, "hole_mass_mₑ": 14, "hole_masses_by_direction_mₑ": {"along b": 7.8, "along a": 18, "along c": 26}, "hole_density_of_states_mass_mₑ": 15, "effective_density_of_valence_states_at_300_K_per_cm3": 1.5e+21, "valence_top_at": "zone-boundary point k = (0.5, 0, 0)", "distance_to_the_next_valence_band_eV": 0.0}, "ground_state": {"method": "r²SCAN+rVV10", "program": "dft", "energy_above_hull_meV_per_atom": 80, "magnetic_order": "none"}, "notes_on_the_results": {"notes": ["Two bands meet at the valence top, to within 5 meV."], "on_the_method": {"known_error": "We have no test on crystals of molecules or on bands as narrow as its holes', whose masses depend strongly on the functional, and whose real carriers often hop as small polarons."}}, "run_times": {"this_property": ["r²SCAN+rVV10 single point with band energies, 7 runs (76 atoms, 16 k-points): from 16 s (bands at 24 k-points) to 69 s (bands at 320 k-points) on 16 vCPUs (Intel Xeon), summing to 4.1 min.", "BoltzTraP2, band interpolation and Boltzmann transport (76 atoms, 15 bands, 437 irreducible k-points): 10 s on 4 vCPUs (AMD EPYC).", "Together these used 66 vCPU-minutes."]}}